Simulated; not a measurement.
{"formula": "Zr5InPb3", "space_group": "P6_3/mcm", "property": "relaxed structure and formation energy", "method": {"name": "r²SCAN", "program": "dft", "known_error": "On alloys and other crystals with few anions or none in our tests, it missed measured formation enthalpies by 0.05 eV per atom and volumes by 1.5% on average. Its competing phases and elements may have used one too. Put on one zero, their energies agreed within 0.13 meV per atom in nine of ten, but about one magnetic run in fifty ended in another state."}, "notes": ["A learned potential took the relaxation's first steps, and DFT finished it. No distortion of lower symmetry was looked for, except any that an order of spins or orbitals brings, so the crystal may be unstable against one.", "The values with spin–orbit coupling rest on a further run, with no atom moved. All the others leave it out.", "The hull is built from a list of measured and predicted phases of these elements, in the same method. Most of those were relaxed by a learned potential and then loosely by DFT, which in a few left the potential's cell as it was.", "In our tests the cohesive energies of 22 transition metals missed by 0.4 eV per atom on average, and a compound carries its elements' errors in proportion.", "Without spin–orbit coupling, which lowers free atoms of Tl, Pb, Bi and Po, the cohesive energy is too high.", "The states at the Fermi level are averaged over about 0.1 eV.", "A label such as Zr1 counts that element's sites, in the structure's order.", "The formation energy is relative to ω-Zr (lower in r²SCAN than its usual form), tetragonal In and fcc Pb.", "Our list of phases has no other structure of this formula, so none was compared."], "structure": {"cell": {"a": 8.907, "c": 6.01}, "sites": [["Zr", "4d", "1/3", "2/3", 0], ["Zr", "6g", 0.2789, 0, 0.25], ["In", "2b", 0, 0, 0], ["Pb", "6g", 0.6168, 0, 0.25]], "relaxed_in": "r²SCAN", "before_relaxation": {"source": "a calculated one from the Materials Project", "space_group": "P6_3/mcm", "cell": {"a": 8.898, "c": 6.03}, "sites": [["Zr", "4d", "1/3", "2/3", 0], ["Zr", "6g", 0.278, 0, 0.25], ["In", "2b", 0, 0, 0], ["Pb", "6g", 0.6168, 0, 0.25]]}}, "values": {"formation_energy_eV_per_atom": -0.412, "energy_above_hull_meV_per_atom": 0, "cohesive_energy_eV_per_atom": 4.78, "band_gap_eV": 0.0, "states_at_fermi_level_per_eV_per_atom": 0.58, "unenhanced_sommerfeld_coefficient_mJ_per_K2_per_mol_of_atoms": 1.37, "density_g_per_cm3": 9.59, "volume_Å3_per_atom": 22.94, "magnetic_order": "none", "formation_energy_with_spin_orbit_eV_per_atom": -0.421, "band_gap_with_spin_orbit_eV": 0.0, "states_at_fermi_level_with_spin_orbit_per_eV_per_atom": 0.58, "dimensions_of_bonding": 3, "is_polar": false, "nearest_neighbours_Å": {"Zr–In": 2.9, "Zr–Zr": 3.0, "Zr–Pb": 3.01}, "neighbours": {"Zr1": "8 Zr (2 at 3.00 and 6 at 3.57 Å) and 6 Pb at 3.15 Å", "Zr2": "2 In at 2.90 Å, 5 Pb (1 at 3.01, 2 at 3.06 and 2 at 3.15 Å) and 4 Zr at 3.57 Å", "In": "6 Zr at 2.90 Å and 2 In at 3.00 Å", "Pb": "9 Zr (1 at 3.01, 2 at 3.06 and 6 at 3.15 Å)"}, "shortest_distances_of_other_pairs_Å": {"Pb–Pb": 3.65, "In–Pb": 3.73}, "lowest_mixture_of_other_formulas": [{"formula": "Zr5Pb4", "space_group": "P6_3/mcm", "share_of_atoms": 0.533, "formation_energy_eV_per_atom": -0.385, "structure_is_by_analogy": true}, {"formula": "Zr20Pb13", "space_group": "P2/m", "share_of_atoms": 0.244, "formation_energy_eV_per_atom": -0.379, "structure_is_by_analogy": true}, {"formula": "ZrIn", "space_group": "P4/mmm", "share_of_atoms": 0.222, "formation_energy_eV_per_atom": -0.434, "structure_is_from": "the Materials Project"}], "energy_above_that_mixture_meV_per_atom": -17}, "notes_on_the_results": {"notes": ["The relaxed crystal is itself among the listed phases, one from the Materials Project, and the Materials Project or the COD lists a sample in its space group.", "No lower state came from starting with parallel or opposed spins."]}, "run_times": {"relaxation_and_ground_state": ["r²SCAN single point, 7 runs (18 atoms): from 13 s (96 k-points, light settings) to 53 s (96 k-points, spin-polarised, light settings) on 4 vCPUs (AMD EPYC), summing to 3.6 min.", "r²SCAN single point, 4 runs: from 12 s (18 atoms, 96 k-points, spin-polarised, light settings) to 64 s (36 atoms, 48 k-points, spin-polarised, light settings) on 16 vCPUs (AMD EPYC), summing to 2.1 min.", "r²SCAN relaxation (18 atoms, 150 k-points, 5 steps): 14 s on 16 vCPUs (AMD EPYC).", "r²SCAN single point with band energies (18 atoms, 175 k-points, bands at 78 k-points): 22 s on 16 vCPUs (AMD EPYC).", "r²SCAN single point with density of states (18 atoms, 80 k-points, 640-point k-mesh for the density of states): 13 s on 16 vCPUs (AMD EPYC).", "r²SCAN+SOC single point with density of states (18 atoms, 80 k-points, 640-point k-mesh for the density of states): 58 s on 16 vCPUs (Intel Xeon).", "Together these used 77 vCPU-minutes."]}}